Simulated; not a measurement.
{"film": "Mo5Si3", "face": "Mo₅Si₃(110)", "precursor": "MoOCl4", "co_reactants": ["SiCl4", "H2"], "about": "A calculated cycle of thermal atomic layer deposition (ALD), in growth on one face of the film itself, so it says nothing of nucleation on another material. Its values are calculated, and use a measurement only where they say so. The precursor and the process may never have been tried, and volatility wasn't calculated. * marks an adsorbed species, (g) a gas and (s) a solid. Formulas show which atoms are joined, and no multiple bonds.", "caveat": "In rev-vdW-DF2's tests of this slab with Cl, CO and an adatom, a finer k-mesh than the energies' moved an energy of adsorption by up to 0.01 eV (0.7%), a wider cell (where the site was the same) by 0.010 eV (0.5%), and more held layers by 0.11 eV (5.8%), where the percentages are of those energies' mean size.", "series": ["Thermal ALD on Mo₅Si₃(110) with SiCl4 and then H2, in which the metal's precursor changes", "Thermal ALD on Mo₅Si₃(110) from MoOCl4, in which the co-reactant changes", "Thermal ALD from MoOCl4 and SiCl4 and then H2, in which the film or its face changes"], "conditions": "MoOCl4 at 10 Pa for 2 s, then SiCl4 at 100 Pa for 10 s, then H2 at 100 Pa for 10 s, each followed by 5 s in vacuum.", "method": {"slab": "The slab was cut from the crystal at rev-vdW-DF2's lattice (a = 9.661, c = 4.905 Å), and is 6.8 Å thick, with its lowest 39% of atoms held and Si outermost. In rev-vdW-DF2 it had the lowest surface energy of 18 endings of 3 low-index faces that aren't polar, each in its smallest cell, at chemical potentials midway between those of the film's equilibria with its two neighbouring solids.", "dft": "Plane-wave PAW DFT in our DFT code. Each adsorbed fragment and each step was calculated alone on a slab about 11 to 14 Å wide. Learned potentials proposed poses and paths, and rev-vdW-DF2 gave the structures and the adsorbates' harmonic vibrations. r²SCAN+rVV10, optB88-vdW and RPBE are single points on those. optB88-vdW is close kin to rev-vdW-DF2, so their agreement shows little. RPBE has no dispersion, and can leave a molecule unbound on those structures, which acts as a false barrier to its landing, so its kinetics means little for bulky precursors.", "network": "The steps were listed by rule: the loss of each ligand, the scissions of small fragments, chosen transfers of H and of ligands, and the ways to volatile products. A step outside that list may be faster. A metal complex or silane that any of our cycles doses is taken only in the pose in which it lands, even where a step makes it on the face. Some have a form that is lower by 0.2 to about 2 eV, so such a step can be far too slow.", "rates": "Harmonic transition-state theory, on the adsorbates' own modes less a saddle's lowest, with those under 50 cm⁻¹ raised to that, and ideal gases with their full entropy. There's no tunnelling, and equivalent paths count once. Diffusion and a molecule's landing in its adsorbed state are assumed to have no barrier. An atom joins or leaves a solid, with no barrier, as a bare adatom. On a flat face a lone one usually lies well above the solid, so the last ligand may leave more easily at a real step or island. A metal atom can also do so with one of the face's O, as at a kink, and in a further run with one halogen. Either can give etching, which may or may not be real. Where DFT's layers of a compound film's own elements, or of Al or Zn, gather into islands, atoms also pass straight between those and the solids, which can speed etching as well as growth, though a step's values are a lone adatom's. Other atoms first have to leave theirs.", "simulation": "Our own mean-field rate equations, with 15 sites a nm² and nothing fitted to measurements, ran from the clean face for up to 100 cycles. Residues can go on building up for thousands, so even a growth that isn't marked as still changing may later fall, or stop. By-products never return, one with a metal, Si or B but no C or H leaves no faster than its vapour pressure in that functional allows (where it isn't also a reactant, and the calculated solids and 100 Pa of O2 can make it up; RPBE's is often many powers of ten above the others', and can give false etching), and the face keeps its structure. In a cycle, residues stay on top and block the face, and a solid that their chemical potentials favour is only noted. The precursor was also run by itself, on the steps that all its cycles on this face share, and once more with its metal's carbides, nitrides, oxides and phosphides free to grow and one atomic layer of the film within reach. Any carbon of its own can also become graphite, with no barrier, in a third such run, and in no other. In those three its own O, and its N except on a nitride, are crowded as its other fragments are. No other solid has a surface of its own, so the model can miss the growth of an oxide that ends a real window. The cycles ended sooner only where they repeated exactly, or were very slow to integrate. Any others are marked as still changing if their deposit varied by over 5% plus 0.005 atoms a nm² in the last 30, unless they swing. A swing's mean can depend on the time steps. The metal and each calculated compound of the film's two elements can grow, with no barrier to nucleation or to mixing, though a bare metal atom reaches a compound only through its pure solid, and one atomic layer of the earlier film can react in each cycle, or in the whole of a reactant's run by itself. Many windows rest on that depth. Si or B that nothing takes up stays adsorbed, so its dose limits itself by assumption. Bare foreign adatoms that are under 1e-20 a site name no solid, unless the face also holds islands of them, or bare carbon chains.", "crowding": "A fragment's binding weakens as in DFT's layers of it, or of one with the same two or more atoms other than H, and steeply beyond the densest, which a small cell can make too sharp for a large ligand. Any other, and NH3, is raised by the layer's spreading pressure times its van der Waals footprint, and if it's volatile by at most its binding. Any attraction in DFT's layers is left out, unless single atoms gather into islands. A gas with a calculated vapour pressure counts as volatile above 1e-4 Pa, a sharp switch that can itself start or stop the growth. Only this cycle's own layers lend their curves, so another cycle on this face may crowd the same fragment differently. A molecule that may lie on top of the layer takes almost no room, so one that evaporates slowly can pile up past a layer. A metal complex's saddle is raised as its reactants are, and any other by the mean of its two sides. There are no hydrogen bonds between unlike species, so NH3 and H2O are hindered too much. In 5678 of our rev-vdW-DF2 calculations of a fragment or a saddle in a layer of another, made after this rule was chosen, the mean rise was 0.52 eV, and 0.80 eV by this rule, whose mean error was 0.50 eV (77% of the rises' mean size). 40% of those layers were of O, CO, Cl or F, and 75% on pure metals. A full layer can jam, since a step's products need their whole size in it, which can give a false lack of growth. Growth can be very sensitive to those sizes: making one residue 7% smaller cut one cycle's a hundredfold, and giving fragments that differ only in H their own sizes, in place of one, moved some onsets by over 200 K, in several functionals alike. The model also assumes that H crowds only H, that bare metal atoms crowd only each other, that a co-reactant's own O, N, halogen, Si, B, Al or Zn species crowd only each other (but for O beside a halide or oxide precursor), and that all the rest crowd each other. In DFT's layers those groups do crowd each other. The assumption stands in for a real layer's defects and for reactions on top of it, so the groups' amounts can add up to more than a real face holds. One further run has a single group."}, "checks_against_measurements": ["This model missed our pass mark against published processes (70% of each outcome right, and temperatures within 50 K, better than guessing their median and 75% in order). So did an earlier version, whose cases guided its changes. It ran at its own doses, on flat faces, and is fitted to no case, but wasn't built blind to any. Growth counted, self-limited or not, at any temperature that the paper tried, unless one foreign solid stayed favoured. The figures are rev-vdW-DF2's. Its new cases are too few for a pass. Of 6 processes that grew the metal, it grew it in 3, but all of those are just old cases with one more dose. In 6 that grew an oxide or a nitride, it grew no metal, but nothing else either. For 7 precursors, its temperatures of decomposition were a mean 219 K from the published ones (42% of the absolute temperature; +162 K with its sign), or 120 K (23%; +40 K) if their carbon can become graphite, against 85 K for guessing their median. Many of the published ones are only upper bounds, and one is disputed. On the old cases, which are no test of the changes, it grew the metal in 19 of the 24 that did (RPBE in 4, and rev-vdW-DF2 in 2 if every adsorbate crowds every other), and wrongly in 3 of the 11 that didn't. It was off by 78 K (16%; +58 K) in 18 lowest reported temperatures of growth, against 47 K for guessing, and by 267 K (50%; +255 K) in 8 of decomposition, or 126 K (24%; +37 K) with graphite, against 86 K. Temperatures outside 50 to 650 °C count as those ends, and without graphite 9 of the 15 precursors didn't decompose below 650 °C. Most of the processes that grew the metal burn the ligands of Ru, Rh or Ir, and none confirms the model's growth from a chloride, or of a silicide or an aluminide.", "The model also missed our pass mark on published processes for Co, Cu, Ni, Pt, W and four nitrides, with no silicide or aluminide among them. They were listed beforehand, but the model was then changed after runs on closely related cycles, and a few weren't calculated. In rev-vdW-DF2 it grew the metal in 13 of 15 that did (7 if every adsorbate crowds every other, and 4 in RPBE), though two of those were only a Cu precursor's own decomposition. The count stayed at 13 until more of nitrogen's steps were added, which made it 14, but that came after these results had been seen, so the gain is no test. It grew the metal in just 2 of 12 more that had been set aside as poorer tests. It grew a conducting nitride in 2 of 10 that did, and only from 450 °C. Of 28 that gave an oxide, another nitride or nothing, it wrongly grew the conductor in 11 (4 with that crowding), and nothing in 14. With O₂ or O₃ as the only co-reactant, all 12 processes of Co, Cu, Ni and W really gave oxides, but it gave the metal in 7. It was off by a mean 122 K (23% of the absolute temperature; +89 K with its sign) in 11 lowest reported temperatures of growth, most of all on the nitrides, against 79 K for guessing their median. In 11 temperatures of decomposition, many only bounds and none on Cu or Ni, it was off by 264 K (51%; +264 K), or 135 K (26%; +84 K) with graphite, against 66 K. Those figures count as 650 °C the 2 that didn't grow below that, and the 7 that didn't decompose (1 with graphite).", "Against the tabulated enthalpies of 26 whole reactions of 12 precursors (halides, carbonyls and RuO₄), for each molecule of precursor, the mean absolute error was 1.57 eV (47% of the mean size) in rev-vdW-DF2, 1.59 (47%) in r²SCAN+rVV10, 1.94 (57%) in optB88-vdW and 1.76 (52%) in RPBE. Every one was too far uphill in every method, so the methods' spread doesn't show this error. VASP repeated three of them in all but RPBE, and was a further 0.05 to 0.36 eV uphill (2% to 13% of the error). In rev-vdW-DF2, 93 differences between them of over 0.3 eV (5.1 on average) were 15% off, and 95% had the right sign. So rev-vdW-DF2 missed our pass mark (0.5 eV and 15%). For 3 that burn two precursors' ligands, the mean absolute error was 5.53 eV (8.9% of the mean size) in rev-vdW-DF2, 4.46 (7.1%) in r²SCAN+rVV10, 5.67 (9.1%) in optB88-vdW and 4.88 (7.8%) in RPBE. So rev-vdW-DF2 missed our pass mark (the same).", "Against 15 barriers of small molecules on Ru, Rh, Ir and NiAl, derived from measurements (three are those of functionals that match molecular beams, one of them RPBE), the mean absolute error was 0.41 eV (46% of the mean size) in rev-vdW-DF2, 0.50 (55%) in r²SCAN+rVV10, 0.35 (39%) in optB88-vdW and 0.16 (18%) in RPBE. On average rev-vdW-DF2 put the 7 from the gas 0.56 eV (77%) too low, the 5 splittings on the surface 0.29 eV (31%) too low and the 3 recombinations 0.28 eV (22%) too high. In rev-vdW-DF2, 29 differences between them of over 0.2 eV (0.87 on average) were 58% off, and 86% had the right sign. So rev-vdW-DF2 missed our pass mark (0.2 eV and 25%, with differences under 50% off and 85% right in sign). RPBE met it. Trends between faces are barely tested. No measured case had a halogen, a precursor or a large ligand, or was on Mo or a silicide.", "Against 9 binding energies of H, O and small molecules on Ru, Rh and Ir, derived from measurements, the mean absolute error was 0.33 eV (29% of the mean size) in rev-vdW-DF2, 0.49 (43%) in r²SCAN+rVV10, 0.33 (29%) in optB88-vdW and 0.29 (25%) in RPBE. In rev-vdW-DF2, all of them were too strong. RPBE's error is mostly that of NH₃ and two alkanes, which it binds too weakly or not at all. In rev-vdW-DF2, 7 differences between them of over 0.2 eV (0.61 on average) were 25% off, and 100% had the right sign. So rev-vdW-DF2 missed our pass mark (0.2 eV and 25%, with differences under 50% off and 85% right in sign). Trends between faces are barely tested. No measured case had a halogen, a precursor or a large ligand, or was on Mo or a compound."], "this_network": {"fragments": 47, "steps": {"with a saddle": 68, "with no saddle on their lowest proposed path": 1, "with an estimated top": 5, "dropped, since a fragment of theirs falls apart by itself": 1}, "layers": 9}, "how_steps_are_given": "Each functional's list is the reaction energy and the barrier (electronic, in eV), and log10 of the rate constant per second at 200, 300 and 400 °C. All are for the bare face, and count from reactants that lie apart, so crowding changes them. A rate is the constant times each reactant's coverage, and a landing's is for one site at its dose's pressure. The bonds and the prefactor are rev-vdW-DF2's, and the prefactor goes with the electronic barrier at 300 °C. The lists of fastest steps rank only scissions, chosen transfers and desorption, and not additions or most other reverse steps, which may be faster.", "cycle": {"simulation": "rev-vdW-DF2's at 400 °C", "outcome": "no growth of Mo5Si3, with solid SiO2 favoured", "route": "A closed route for one unit of film, which doesn't run at any useful rate. It's pieced together from the commonest steps in any of that simulation's cycles, with a preference for taking up a co-reactant and for ordinary by-products.", "net": {"reaction": "5 MoOCl4(g) + 3 SiCl4(g) + 21 H2(g) → Mo5Si3(s) + 32 HCl(g) + 5 H2O(g)", "electronic energy, and free energy at 200, 300 and 400 °C with each gas at 1 bar, in eV": {"rev-vdW-DF2": [9.8, 4.21, 2.85, 1.53], "r²SCAN+rVV10": [9.57, 3.98, 2.62, 1.3], "optB88-vdW": [12.55, 6.96, 5.6, 4.28], "RPBE": [8.57, 2.98, 1.62, 0.3]}, "agreement": "The functionals agree on the sign at 300 °C, where they differ by up to 3.98 eV, or 125% of its mean size.", "by_other_methods": {"about": "Enthalpy at 298 K, partly from measurement. The gases and the solid's free atoms are in each method, in Gaussians, with rev-vdW-DF2's vibrations. The atoms condense by their elements' measured enthalpies of sublimation (CRC Handbook, 2000), and a compound forms from its elements in rev-vdW-DF2. It has no spin–orbit coupling, whose lowering of a heavy atom would put deposition further downhill. No rate or simulation uses it. Against the tabulated enthalpies of 12 reductions of gaseous halides and oxides by H₂, the mean absolute error was 0.46 eV (20% of the mean size) in ωB97M-V, 0.55 (23%) in ωB97M(2) and 0.35 (15%) in CCSD(T). So ωB97M-V missed our pass mark (0.5 eV and 15%). On the 26 reactions by which the slabs' methods were checked, the mean absolute error was 0.72 eV (21% of the mean size) in ωB97M-V, 0.85 (25%) in ωB97M(2) and 0.32 (9.4%) in CCSD(T). On the 3 that burn ligands, the mean absolute error was 1.68 eV (2.7% of the mean size) in ωB97M-V, 1.68 (2.7%) in ωB97M(2) and 0.32 (2.1%) in CCSD(T) (on the 1 that gave a value). No scored case had Rh or Ir.", "enthalpy_at_25_°C_eV": {"CCSD(T)": 1.03, "ωB97M-V": -0.29, "ωB97M(2)": 3.73}}}, "doses": [{"dose": "MoOCl4", "sum": "5/3 Mo(s) + 5 MoOCl4(g) → 20/3 MoCl3* + 5 O*", "steps": [{"step": "MoOCl4(g) → MoOCl4*", "times": "5", "rev-vdW-DF2": [-3.47, 0.0, 3.7, 3.7, 3.6], "r²SCAN+rVV10": [-3.83, 0.0, 3.7, 3.7, 3.6], "optB88-vdW": [-3.39, 0.0, 3.7, 3.7, 3.6], "RPBE": [-1.52, 0.0, 3.7, 3.7, 3.6]}, {"step": "MoOCl4* → MoOCl3* + Cl*, with no saddle by assumption", "times": "5", "note": "Many starts of MoOCl4* fell apart as they relaxed on the learned potential PET-MAD, so the simulation lets it split and rejoin with no saddle, beside any path that has one. DFT didn't test that.", "reaction_energy_eV": {"rev-vdW-DF2": -1.19, "r²SCAN+rVV10": -1.21, "optB88-vdW": -1.22, "RPBE": -1.22}}, {"step": "MoOCl3* → MoOCl2* + Cl*", "times": "5", "rev-vdW-DF2": [-0.74, 0.18, 10.7, 11.0, 11.2], "r²SCAN+rVV10": [-0.8, 0.19, 10.6, 11.0, 11.2], "optB88-vdW": [-0.72, 0.17, 10.8, 11.1, 11.3], "RPBE": [-0.57, 0.16, 10.9, 11.2, 11.4], "bonds_at_the_saddle": "Mo–Cl 3.33 Å", "log10_prefactor": 12.6}, {"step": "MoOCl2* → MoCl2* + O*", "times": "5", "rev-vdW-DF2": [-0.67, 0.82, 4.7, 6.2, 7.2], "r²SCAN+rVV10": [-0.74, 0.83, 4.5, 6.1, 7.1], "optB88-vdW": [-0.68, 0.81, 4.8, 6.3, 7.3], "RPBE": [-0.61, 0.83, 4.5, 6.1, 7.1], "bonds_at_the_saddle": "Mo–O 2.44 Å", "log10_prefactor": 13.4}, {"step": "MoCl2* + Cl* → MoCl3*", "times": "20/3", "rev-vdW-DF2": [0.23, 0.85, 3.7, 5.3, 6.4], "r²SCAN+rVV10": [0.28, 0.92, 3.1, 4.8, 6.0], "optB88-vdW": [0.21, 0.86, 3.6, 5.2, 6.4], "RPBE": [0.06, 0.72, 5.1, 6.5, 7.4], "bonds_at_the_saddle": "Mo–Cl 3.94 Å", "log10_prefactor": 12.8}, {"step": "Mo(s) + O* → MoO*, as at a kink, with no saddle by assumption", "times": "5/3", "reaction_energy_eV": {"rev-vdW-DF2": 1.42, "r²SCAN+rVV10": 1.5, "optB88-vdW": 1.4, "RPBE": 0.92}}, {"step": "MoO* + Cl* → MoOCl*", "times": "5/3", "note": "Its lowest proposed path only rose, with no saddle, so the barrier is a lower bound for that path.", "rev-vdW-DF2": [-0.12, 0.08, 11.2, 11.3, 11.4], "r²SCAN+rVV10": [-0.19, 0.02, 11.8, 11.8, 11.8], "optB88-vdW": [-0.1, 0.08, 11.2, 11.3, 11.4], "RPBE": [0.26, 0.4, 7.8, 8.5, 9.0], "log10_prefactor": 12.0}, {"step": "MoOCl* → MoCl* + O*", "times": "5/3", "rev-vdW-DF2": [-0.28, 0.21, 11.0, 11.5, 11.7], "r²SCAN+rVV10": [-0.35, 0.22, 11.0, 11.4, 11.7], "optB88-vdW": [-0.31, 0.18, 11.4, 11.7, 12.0], "RPBE": [-0.57, 0.0, 13.0, 13.1, 13.1], "bonds_at_the_saddle": "Mo–O 3.36 Å", "log10_prefactor": 13.3}, {"step": "MoCl* + Cl* → MoCl2*", "times": "5/3", "rev-vdW-DF2": [-0.26, 0.98, 2.4, 4.2, 5.4], "r²SCAN+rVV10": [-0.31, 1.08, 1.3, 3.3, 4.7], "optB88-vdW": [-0.2, 0.99, 2.2, 4.0, 5.3], "RPBE": [0.13, 1.01, 2.0, 3.9, 5.2], "bonds_at_the_saddle": "Mo–Cl 3.25 Å", "log10_prefactor": 12.8}]}, {"dose": "SiCl4", "sum": "9 Mo(s) + 3 SiCl4(g) → Mo5Si3(s) + 4 MoCl3*", "steps": [{"step": "SiCl4(g) → SiCl4*", "times": "3", "rev-vdW-DF2": [-0.4, 0.0, 4.8, 4.8, 4.7], "r²SCAN+rVV10": [-0.43, 0.0, 4.8, 4.8, 4.7], "optB88-vdW": [-0.51, 0.0, 4.8, 4.8, 4.7], "RPBE": [0.22, 0.22, -0.9, -0.2, 0.3]}, {"step": "SiCl4* → SiCl3* + Cl*", "times": "3", "rev-vdW-DF2": [-1.62, 0.53, 6.7, 7.7, 8.4], "r²SCAN+rVV10": [-1.55, 0.66, 5.3, 6.6, 7.4], "optB88-vdW": [-1.54, 0.58, 6.2, 7.2, 8.0], "RPBE": [-0.87, 0.86, 3.2, 4.8, 5.9], "bonds_at_the_saddle": "Si–Cl 2.23 Å", "log10_prefactor": 12.3}, {"step": "SiCl3* → SiCl2* + Cl*", "times": "3", "rev-vdW-DF2": [-0.82, 0.31, 9.6, 10.2, 10.6], "r²SCAN+rVV10": [-0.86, 0.33, 9.4, 10.0, 10.5], "optB88-vdW": [-0.83, 0.32, 9.5, 10.1, 10.5], "RPBE": [-0.8, 0.19, 10.9, 11.2, 11.5], "bonds_at_the_saddle": "Si–Cl 2.43 Å", "log10_prefactor": 12.9}, {"step": "SiCl2* → SiCl* + Cl*", "times": "3", "rev-vdW-DF2": [-0.33, 0.77, 4.4, 5.8, 6.8], "r²SCAN+rVV10": [-0.36, 0.87, 3.3, 4.9, 6.1], "optB88-vdW": [-0.3, 0.8, 4.1, 5.6, 6.6], "RPBE": [-0.22, 0.88, 3.2, 4.8, 6.0], "bonds_at_the_saddle": "Si–Cl 3.04 Å", "log10_prefactor": 12.6}, {"step": "SiCl* → Cl* + Si*", "times": "3", "rev-vdW-DF2": [-0.14, 0.93, 2.8, 4.6, 5.8], "r²SCAN+rVV10": [-0.13, 1.09, 1.2, 3.2, 4.6], "optB88-vdW": [-0.09, 0.94, 2.7, 4.5, 5.7], "RPBE": [0.01, 0.93, 2.9, 4.6, 5.8], "bonds_at_the_saddle": "Si–Cl 2.17 Å", "log10_prefactor": 12.8}, {"step": "5/3 Mo(s) + Si* → 1/3 Mo5Si3(s)", "times": "3", "reaction_energy_eV": {"rev-vdW-DF2": -1.21, "r²SCAN+rVV10": -1.34, "optB88-vdW": -1.14, "RPBE": -1.21}}, {"step": "Mo(s) + O* → MoO*, as at a kink, with no saddle by assumption", "times": "4", "values": "as above"}, {"step": "MoO* + Cl* → MoOCl*", "times": "4", "values": "as above"}, {"step": "MoOCl* → MoCl* + O*", "times": "4", "values": "as above"}, {"step": "MoCl* + Cl* → MoCl2*", "times": "4", "values": "as above"}, {"step": "MoCl2* + Cl* → MoCl3*", "times": "4", "values": "as above"}]}, {"dose": "H2", "sum": "32/3 MoCl3* + 21 H2(g) + 5 O* → 32/3 Mo(s) + 32 HCl(g) + 5 H2O(g)", "steps": [{"step": "MoCl3* → MoCl2* + Cl*", "times": "32/3", "rev-vdW-DF2": [-0.23, 0.62, 5.7, 6.8, 7.6], "r²SCAN+rVV10": [-0.28, 0.63, 5.5, 6.7, 7.5], "optB88-vdW": [-0.21, 0.65, 5.3, 6.5, 7.4], "RPBE": [-0.06, 0.66, 5.2, 6.4, 7.3], "bonds_at_the_saddle": "Mo–Cl 3.94 Å", "log10_prefactor": 12.3}, {"step": "MoCl2* → MoCl* + Cl*", "times": "32/3", "rev-vdW-DF2": [0.26, 1.24, 0.5, 2.8, 4.4], "r²SCAN+rVV10": [0.31, 1.38, -1.1, 1.5, 3.3], "optB88-vdW": [0.2, 1.19, 1.0, 3.2, 4.7], "RPBE": [-0.13, 0.89, 4.2, 5.9, 7.0], "bonds_at_the_saddle": "Mo–Cl 3.25 Å", "log10_prefactor": 13.7}, {"step": "H2(g) → H2*", "times": "21", "rev-vdW-DF2": [-0.06, 0.0, 5.8, 5.7, 5.7], "r²SCAN+rVV10": [-0.05, 0.0, 5.8, 5.7, 5.7], "optB88-vdW": [-0.07, 0.0, 5.8, 5.7, 5.7], "RPBE": [0.01, 0.01, 5.8, 5.7, 5.7]}, {"step": "H2* → 2 H*", "times": "21", "note": "Its top is the highest of several saddles.", "rev-vdW-DF2": [-1.01, 0.17, 9.3, 9.6, 9.8], "r²SCAN+rVV10": [-1.17, 0.12, 9.8, 10.1, 10.2], "optB88-vdW": [-0.96, 0.18, 9.2, 9.5, 9.8], "RPBE": [-0.86, 0.25, 8.5, 8.9, 9.2], "bonds_at_the_saddle": "H–H 0.76 Å", "log10_prefactor": 11.1}, {"step": "Cl* + H* → HCl*", "times": "32", "rev-vdW-DF2": [1.91, 1.99, -6.9, -3.3, -0.7], "r²SCAN+rVV10": [2.05, 2.12, -8.4, -4.5, -1.8], "optB88-vdW": [1.91, 2.0, -7.1, -3.5, -0.9], "RPBE": [1.59, 1.82, -5.1, -1.8, 0.5], "bonds_at_the_saddle": "Cl–H 1.41 Å", "log10_prefactor": 14.2}, {"step": "HCl* → HCl(g)", "times": "32", "rev-vdW-DF2": [0.24, 0.24, 11.7, 12.0, 12.2], "r²SCAN+rVV10": [0.24, 0.24, 11.7, 12.0, 12.2], "optB88-vdW": [0.28, 0.28, 11.3, 11.7, 11.9], "RPBE": [-0.02, 0.0, 13.0, 13.1, 13.1], "log10_prefactor": 14.1}, {"step": "MoCl* + O* → MoOCl*", "times": "32/3", "rev-vdW-DF2": [0.28, 0.49, 7.7, 8.6, 9.2], "r²SCAN+rVV10": [0.35, 0.57, 6.9, 8.0, 8.7], "optB88-vdW": [0.31, 0.5, 7.7, 8.6, 9.2], "RPBE": [0.57, 0.57, 6.5, 7.7, 8.5], "bonds_at_the_saddle": "Mo–O 3.36 Å", "log10_prefactor": 13.0}, {"step": "MoOCl* → MoO* + Cl*", "times": "32/3", "note": "Its lowest proposed path only rose, with no saddle, so the barrier is a lower bound for that path.", "rev-vdW-DF2": [0.12, 0.19, 10.5, 10.9, 11.1], "r²SCAN+rVV10": [0.19, 0.21, 10.4, 10.7, 11.0], "optB88-vdW": [0.1, 0.17, 10.7, 11.0, 11.3], "RPBE": [-0.26, 0.14, 11.1, 11.3, 11.5], "log10_prefactor": 12.6}, {"step": "MoO* → Mo(s) + O*, as at a kink, with no saddle by assumption", "times": "32/3", "reaction_energy_eV": {"rev-vdW-DF2": -1.42, "r²SCAN+rVV10": -1.5, "optB88-vdW": -1.4, "RPBE": -0.92}}, {"step": "H* + O* → OH*", "times": "10", "rev-vdW-DF2": [0.72, 1.67, -4.2, -1.1, 1.0], "r²SCAN+rVV10": [0.75, 1.8, -5.5, -2.3, 0.1], "optB88-vdW": [0.72, 1.7, -4.5, -1.4, 0.8], "RPBE": [0.58, 1.67, -4.1, -1.1, 1.0], "bonds_at_the_saddle": "O–H 1.36 Å", "log10_prefactor": 13.6}, {"step": "2 OH* → H2O* + O*", "times": "5", "rev-vdW-DF2": [0.36, 0.79, 5.6, 6.8, 7.7], "r²SCAN+rVV10": [0.39, 0.87, 4.7, 6.1, 7.1], "optB88-vdW": [0.4, 0.86, 4.8, 6.2, 7.2], "RPBE": [0.38, 0.88, 4.6, 6.1, 7.0], "bonds_at_the_saddle": "O–H 1.22 Å, H–O 1.26 Å", "log10_prefactor": 13.8}, {"step": "H2O* → H2O(g)", "times": "5", "rev-vdW-DF2": [0.46, 0.46, 11.1, 11.7, 12.2], "r²SCAN+rVV10": [0.55, 0.55, 10.1, 10.9, 11.5], "optB88-vdW": [0.47, 0.47, 11.0, 11.7, 12.1], "RPBE": [0.05, 0.05, 13.0, 13.1, 13.1], "log10_prefactor": 15.8}]}]}, "competing_reactions": {"fastest_steps_of_each_reactant_and_ligand": {"MoOCl4*": [{"step": "MoOCl4* → MoOCl3* + Cl*", "rev-vdW-DF2": [-1.19, 0.1, 11.9, 12.1, 12.2], "r²SCAN+rVV10": [-1.21, 0.12, 11.7, 11.9, 12.1], "optB88-vdW": [-1.22, 0.08, 12.1, 12.3, 12.4], "RPBE": [-1.22, 0.06, 12.4, 12.5, 12.5], "bonds_at_the_saddle": "Mo–Cl 3.06 Å", "log10_prefactor": 13.0}, {"step": "MoOCl4* → MoCl4* + O*", "note": "In DFT further bonds parted beyond its top.", "rev-vdW-DF2": [-1.01, 0.32, 9.7, 10.2, 10.6], "r²SCAN+rVV10": [-1.07, 0.31, 9.7, 10.3, 10.7], "optB88-vdW": [-1.02, 0.31, 9.7, 10.2, 10.7], "RPBE": [-1.01, 0.31, 9.8, 10.3, 10.7], "bonds_at_the_saddle": "Mo–O 2.34 Å", "log10_prefactor": 13.0}, {"step": "MoOCl4* + Si* → MoOCl3* + SiCl*", "rev-vdW-DF2": [-1.05, 1.01, 2.8, 4.7, 6.0], "r²SCAN+rVV10": [-1.08, 1.09, 1.9, 4.0, 5.4], "optB88-vdW": [-1.13, 0.88, 4.3, 5.9, 7.0], "RPBE": [-1.23, 0.75, 5.6, 7.0, 8.0], "bonds_at_the_saddle": "Mo–Cl 3.04 Å, Cl–Si 2.20 Å", "log10_prefactor": 13.6}, {"step": "MoOCl4* → MoOCl4(g)", "rev-vdW-DF2": [3.47, 3.47, -17.6, -11.3, -6.9], "r²SCAN+rVV10": [3.83, 3.83, -21.4, -14.5, -9.7], "optB88-vdW": [3.39, 3.39, -16.7, -10.6, -6.3], "RPBE": [1.52, 1.52, 3.2, 5.8, 7.7], "log10_prefactor": 19.2}], "SiCl4*": [{"step": "SiCl4* → SiCl4(g)", "rev-vdW-DF2": [0.4, 0.4, 12.0, 12.6, 12.9], "r²SCAN+rVV10": [0.43, 0.43, 11.8, 12.3, 12.7], "optB88-vdW": [0.51, 0.51, 10.8, 11.6, 12.1], "RPBE": [-0.22, 0.0, 13.0, 13.1, 13.1], "log10_prefactor": 16.1}, {"step": "SiCl4* → SiCl3* + Cl*", "values": "as above"}], "H2*": [{"step": "H2* → H2(g)", "rev-vdW-DF2": [0.06, 0.06, 11.4, 11.4, 11.3], "r²SCAN+rVV10": [0.05, 0.05, 11.5, 11.4, 11.4], "optB88-vdW": [0.07, 0.07, 11.3, 11.2, 11.2], "RPBE": [-0.01, 0.0, 12.2, 12.0, 11.8], "log10_prefactor": 11.9}, {"step": "H2* → 2 H*", "values": "as above"}, {"step": "H2* + O* → OH* + H*", "note": "Its top is the highest of several saddles.", "rev-vdW-DF2": [-0.3, 0.9, 0.1, 1.7, 2.8], "r²SCAN+rVV10": [-0.42, 0.84, 0.8, 2.2, 3.2], "optB88-vdW": [-0.24, 0.99, -0.8, 0.9, 2.1], "RPBE": [-0.28, 1.06, -1.6, 0.3, 1.6], "bonds_at_the_saddle": "H–H 1.13 Å, H–O 1.17 Å", "log10_prefactor": 9.6}]}, "the_precursor_alone": {"about": "One dose and purge of the precursor on the clean face at 400 °C, in rev-vdW-DF2's simulation.", "gases_given_off_less_taken_up_per_nm2": {"MoOCl4(g)": -930, "MoOCl3(g)": 920, "Cl2(g)": 450, "MoCl4(g)": 9.5, "SiCl4(g)": 5.6, "MoO2Cl2(g)": 0.023, "Cl(g)": 0.012}, "left_on_each_nm2": {"O*": 10, "Cl*": 1.0, "MoCl3*": 0.77}, "doubt": "For its gases to leave at 400 °C, the model's crowding has to weaken their binding: Cl2's by at least 2.6 eV. On a real face they may stay, or react in another way.", "one_of_its_routes": "MoOCl4(g) → MoOCl3(g) + 1/2 Cl2(g)", "steps": [{"step": "MoOCl4(g) → MoOCl4*", "values": "as above"}, {"step": "MoOCl4* → MoOCl3* + Cl*, with no saddle by assumption", "values": "as above"}, {"step": "MoOCl3* → MoOCl3(g)", "rev-vdW-DF2": [3.43, 3.43, -16.0, -9.8, -5.5], "r²SCAN+rVV10": [3.58, 3.58, -17.6, -11.2, -6.6], "optB88-vdW": [3.34, 3.34, -15.0, -9.0, -4.8], "RPBE": [1.63, 1.63, 3.2, 6.0, 8.0], "log10_prefactor": 20.3}, {"step": "2 Cl* → Cl2(g)", "times": "1/2", "note": "No minimum was found for Cl2*, whose pieces stand for it.", "rev-vdW-DF2": [4.95, 4.95, -36.1, -27.0, -20.7], "r²SCAN+rVV10": [5.28, 5.28, -39.6, -30.0, -23.2], "optB88-vdW": [5.01, 5.01, -36.7, -27.6, -21.2], "RPBE": [4.1, 4.1, -27.1, -19.6, -14.4], "log10_prefactor": 16.5}]}, "by_thermodynamics": {"about": "Each reactant's most favourable overall reaction by itself or with the film, whatever its rate, among the calculated solids and this network's gases, by rev-vdW-DF2's free energy at 300 °C.", "MoOCl4": {"reaction": "11/8 Mo5Si3(s) + MoOCl4(g) → 21/8 Mo3Si(s) + 1/2 SiO2(s) + SiCl4(g)", "electronic energy, and free energy at 200, 300 and 400 °C with each gas at 1 bar, in eV": {"rev-vdW-DF2": [-3.15, -2.91, -2.87, -2.82], "r²SCAN+rVV10": [-3.61, -3.37, -3.33, -3.28], "optB88-vdW": [-3.27, -3.03, -2.99, -2.94], "RPBE": [-2.65, -2.41, -2.37, -2.33]}, "agreement": "The functionals agree on the sign at 300 °C, where they differ by up to 0.96 eV, or 33% of its mean size."}, "SiCl4": "none", "H2": "none"}, "decomposition_in_the_gas": {"method": "Single points in Gaussian bases in our DFT code, on PBE0-D3(BJ) structures, for the single steps that a search with the learned potential OrbMol-v2 found likeliest. Saddles have transition-state theory's rates, and bonds that break without one a ceiling, from rejoining at every collision. The rates are for 10 Pa of the vapour in 100 Pa of N2, and are forward ones alone, so less is lost where the products rejoin. Surfaces, chains and routes of several steps aren't counted, and can be far faster. Against 5 measured rates of silanes' and aluminium alkyls' eliminations at high pressure, the rates were off by a mean factor of 18.1 in ωB97M-V, 19.8 in PBE0-D3(BJ) and 86.0 in r²SCAN-D4. As free-energy barriers, in ωB97M-V, 8 differences between them of over 0.2 eV (0.68 on average) were 29% off, and 100% had the right sign. So ωB97M-V missed our pass mark (tenfold, with differences under 50% off and 85% right in sign). No transition metal's rate was checked, nor the slowing at low pressure. These rates aren't in the simulation.", "MoOCl4": {"fastest_at_400_°C": "MoOCl4 → MoOCl3 + Cl", "log10 of a ceiling on the calculated channels' forward rate per second at 200, 300 and 400 °C": {"ωB97M-V": [-3.8, -0.9, 1.0], "PBE0-D3(BJ)": [-5.6, -2.3, -0.1], "r²SCAN-D4": [-8.2, -4.3, -1.8], "ωB97M(2)": [-5.7, -2.4, -0.2], "CCSD(T)": [-4.7, -1.6, 0.4]}}, "SiCl4": {"fastest_at_400_°C": "SiCl4 → SiCl3 + Cl", "log10 of a ceiling on the calculated channels' forward rate per second at 200, 300 and 400 °C": {"ωB97M-V": [-33.7, -25.2, -19.3], "PBE0-D3(BJ)": [-31.8, -23.6, -18.0], "r²SCAN-D4": [-31.6, -23.5, -17.9], "ωB97M(2)": [-33.3, -24.9, -19.1], "CCSD(T)": [-32.7, -24.4, -18.6]}}, "H2": {"fastest_at_400_°C": "H2 → 2 H", "log10 of a ceiling on the calculated channels' forward rate per second at 200, 300 and 400 °C": {"ωB97M-V": [-39.8, -31.6, -25.8], "PBE0-D3(BJ)": [-38.0, -30.1, -24.5], "r²SCAN-D4": [-39.4, -31.3, -25.6], "ωB97M(2)": [-39.8, -31.6, -25.8], "CCSD(T)": [-40.2, -31.9, -26.1]}}}}, "simulated_growth": {"about": "Simulated every 25 °C. Growth is the metal's atoms a nm² in the last cycle, and counts from 0.15. It's unlimited, as in chemical vapour deposition, if it's over 30 or if a dose of the precursor by itself still deposits over a quarter as much after 200 to 1,900 s of it, on the shared steps, which lack any traps or routes that this cycle's add. That deposit may then still be changing, by tenfold or more. What one reactant deposits otherwise is named at about that share, and etching is a net loss of the metal. Such rates assume an endless supply of gas. Self-limited growth needn't be saturated, since the cycle may clear the residues that stop a reactant by itself. A window is where growth is self-limited, the metal's share of the deposit is within 9 at.% of the film's, the precursor doesn't go on depositing with its residues, and no foreign solid is named. One is named only if it's favoured at the end of every dose (in unlimited growth, of the precursor's), among the elements and the incomplete set of compounds, nearly all binary, that were calculated. The face also has to hold over one atom a nm² of each of its foreign elements, even if only in whole ligands, so a solid may be favoured within a window too. Of several, the one that gains most for each of its atoms is named, though another may be more stable. Where the cycles swing, and no solid passes that test in all of them, one that passes it in over half of them is named. All four functionals put every checked deposition from a halide, a carbonyl or RuO4 too far uphill, by about half of its enthalpy's mean size, so a lack of growth, or etching, may be false even where they agree.", "doubt": "SiO leaves as fast as its vapour pressure in the model allows at 600 °C in rev-vdW-DF2. That rate is an upper bound, and the pressure can be several powers of ten off, so any etching, onset or end of growth there is unsure. Up to 400 °C the film is etched as MoOCl3 in only some functionals (225 and 275 to 400 °C in RPBE), so that may be their error. Near or below the simulated amounts of O*, DFT's layers rebuild the face or react, so their saturation is unsure, and a real face may go on reacting.", "rev-vdW-DF2": {"°C": [100, 150, 200, 250, 300, 350, 400], "Mo in a cycle": [0, 0, 0, 0, 0, 0, 0], "Si in a cycle": [0, 0, 0, 0, 0, 0, 0], "Mo from the precursor alone": [0, 0, 0, 0, 0, 0, 0], "still_changing_in_the_last_cycle": "500 °C", "where_the_film_loses_almost_only_Si,_which_can't_last": "50 °C", "where_the_layer_swings_from_cycle_to_cycle_so_that_the_last_ones'_mean_is_given": "600 °C", "at_400_°C_where_the_cycles_give_no_growth": {"left_on_each_nm2": {"O*": 20}}}, "r²SCAN+rVV10": {"outcomes": {"50 to 650 °C": "no growth of Mo5Si3, with solid SiO2 favoured"}, "°C": [100, 150, 200, 250, 300, 350, 400], "Mo in a cycle": [0, 0, 0, 0, 0, 0, 0], "Si in a cycle": [0, 0, 0, 0, 0, 0, 0], "Mo from the precursor alone": [0, 0, 0, 0, 0, 0, 0], "where_the_film_loses_almost_only_Si,_which_can't_last": "625 °C", "at_400_°C_where_the_cycles_give_no_growth": {"left_on_each_nm2": {"O*": 22}}}, "optB88-vdW": {"outcomes": {"50 °C": "no growth of Mo5Si3, with solid MoCl2 favoured", "75 to 400 °C": "no growth of Mo5Si3, with solid SiO2 favoured", "425 to 500 °C": "etching", "525 to 650 °C": "etching; a dose converts or removes nearly all of the main solid within reach, so the amounts may depend on that assumed depth"}, "°C": [100, 150, 200, 250, 300, 350, 400], "Mo in a cycle": [0, 0, 0, 0, 0, 0, 0], "Si in a cycle": [0, 0, 0, 0, 0, 0, 0], "Mo from the precursor alone": [0, 0, 0, 0, 0, 0, 0], "still_changing_in_the_last_cycle": "200 °C", "where_the_film_loses_almost_only_Si,_which_can't_last": "175 °C", "at_400_°C_where_the_cycles_give_no_growth": {"left_on_each_nm2": {"O*": 20}}}, "RPBE": {"°C": [100, 150, 200, 250, 300, 350, 400], "Mo in a cycle": [0, 0, 0, -1.1, -9.4], "Si in a cycle": [-0.016, 0, 0, -0.67, -5.6], "Mo from the precursor alone": [0, 0, -0.023, 0, 0, -0.0082, "etches all within reach"], "where_the_film_loses_almost_only_Si,_which_can't_last": "75 to 100 °C", "at_250_°C_where_the_cycles_give_no_growth": {"left_on_each_nm2": {"Cl*": 5.4}}}}, "one_simulated_cycle": {"about": "Cycle 100 of rev-vdW-DF2's simulation at 400 °C, on each nm². Only the largest amounts are given.", "doses": [{"dose": "MoOCl4", "gases_given_off_less_taken_up": {"MoOCl4(g)": -0.0052, "MoCl4(g)": 0.0051}, "left_after_its_purge": {"O*": 20}, "change_in_solids": {}}, {"dose": "SiCl4", "gases_given_off_less_taken_up": {}, "left_after_its_purge": {"O*": 20}, "change_in_solids": {}}, {"dose": "H2", "gases_given_off_less_taken_up": {}, "left_after_its_purge": {"O*": 20}, "change_in_solids": {}}]}, "simulated_window_up_to_400_°C": {"rev-vdW-DF2": "none", "r²SCAN+rVV10": "none", "optB88-vdW": "none", "RPBE": "none", "agreement": "No functional has one.", "rev-vdW-DF2, if every adsorbate crowds every other": "none", "rev-vdW-DF2, if a metal atom can join or leave the film with one halogen, as at a kink": "none"}}